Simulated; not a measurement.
{"formula": "Y5Bi4Se", "space_group": "I4/m", "property": "surface energy and work function", "of": {"face": "(0 0 1)", "termination": "Y5Bi4Se, with Y5Bi4Se at 3.10 Å beneath it as cut"}, "method": {"name": "r²SCAN+rVV10 on a slab", "program": "dft", "known_error": "In our r²SCAN tests, work functions were 0.2 eV too low on average and up to 0.7 (37 faces of 16 crystals), and five elements' mean surface energies within 21% of measurement; compounds' are untested."}, "notes": ["The surface stress is rough: in our test on one face of a metal, it went from 0.8 to 1.9 N/m with the mesh and the thickness.", "The cut breaks 8.4 Y–Bi (3.10 Å) and 2.1 Y–Se (3.10 Å) bonds per nm², for the two new faces together.", "The slab is bare and stoichiometric. A learned potential (PET-OMat) chose its cut and starting positions, from which r²SCAN+rVV10 relaxed it. A reconstruction may have been missed, and no other thickness was tried.", "The values leave out spin–orbit coupling."], "structure": {"cell": {"a": 9.78, "c": 6.205}, "sites": [["Y", "2a", 0, 0, 0], ["Y", "8h", 0.209, 0.4007, 0], ["Bi", "8h", 0.0962, 0.699, 0], ["Se", "2b", 0, 0, 0.5]], "relaxed_in": "r²SCAN+rVV10", "starting_structure": "a calculated one from the Alexandria database", "slab": {"atoms": 40, "thickness_A": 12.4, "surface_cell": {"a": 9.78, "b": 9.78, "gamma": 90.0}}}, "values": {"surface_energy_J_per_m2": 0.64, "work_function_eV": 3.57, "tensile_surface_stress_averaged_over_directions_N_per_m": 1.3, "outer_atoms_move_out_from_slab_middle_A": {"Se": -0.16, "Y": -0.2, "Bi": 0.24}}, "ground_state": {"method": "r²SCAN+rVV10", "program": "dft", "energy_above_hull_meV_per_atom": 9, "magnetic_order": "none"}, "run_times": {"this_property": ["The learned potential PET-OMat, first guess at the structure, which DFT may not use (10 atoms): 8 s on 4 vCPUs (AMD EPYC).", "The learned potential PET-OMat, screening and relaxations of candidate slabs, 3 runs (at most 112 atoms): from 41 s (1 face) to 2.8 min (14 faces) on 16 vCPUs (Intel Xeon), summing to 4.3 min.", "r²SCAN+rVV10 relaxation in a fixed cell, 5 runs (cell with vacuum): from 31 s (20 atoms, 36 k-points, 4 steps) to 1.9 min (60 atoms, 12 k-points, 5 steps) on 16 vCPUs (AMD EPYC), summing to 4.3 min.", "r²SCAN+rVV10 single point, 9 runs: from 31 s (20 atoms, 81 k-points, cell with vacuum) to 2.0 min (60 atoms, 27 k-points, cell with vacuum) on 16 vCPUs, summing to 8.3 min.", "Together these used 4.5 vCPU-hours.", "These runs were for 5 cuts of its faces together."]}}